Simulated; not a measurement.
{"formula": "KMnNpCl6", "space_group": "P-31c", "property": "magnetic ordering temperature, exchange couplings and magnons", "method": {"name": "r²SCAN+U (U = 1.7 eV on Mn and 1 eV on Np) fit to collinear orders' energies, with a classical Monte Carlo", "program": "The DFT code and UppASD 6.0.2", "known_error": "On oxides and fluorides with a U it was mostly too low, and came within a quarter of the measured ordering temperature for 7 of 9 in our first test but only 1 of 11 in a second, where it gave 0.1 to 2 times the measured one, and it was far too high for a ferromagnetic iodide."}, "notes": ["These values belong to the calculated collinear order, which may well not be the real one, and another order would have others.", "The couplings are from the energies of collinear orders, with the relaxed crystal held. 12 runs were made, in cells of up to 36 atoms. The k-meshes have 8 to 32 points.", "The Curie–Weiss temperature is much rougher than an ordering temperature, and can have the wrong sign where couplings compete.", "With a U the couplings and magnons may still be too strong. Classical spins order too low, which can hide that in the temperature.", "The remaining notes are on the crystal's structure and ground state.", "The ground state's moments on neptunium are the spins alone, without the orbital moments that spin–orbit coupling brings. The real moments on neptunium, and their order, may be quite different, or they may vanish.", "In our tests on five chlorides and bromides, the gap in r²SCAN with a U was up to 1.5 eV too narrow.", "With spin–orbit coupling a gap in r²SCAN+U is usually too narrow, so it needn't be nearer the real one than the gap without.", "r²SCAN+U can choose the wrong magnetic order, or give one to a crystal that really has none."], "caution": "Some of these results are doubtful; see the notes after them.", "values": {"neel_temperature_K": null}, "structure": {"cell": {"a": 6.97, "c": 13.251}, "sites": [["K", "2b", 0, 0, 0], ["Mn", "2c", "1/3", "2/3", 0.25], ["Np", "2d", "2/3", "1/3", 0.25], ["Cl", "12i", 0.0229, 0.3771, 0.1395]], "relaxed_in": "r²SCAN+U (U = 1.7 eV on Mn and 1 eV on Np)", "starting_structure": "a calculated one from the Alexandria database"}, "ground_state": {"method": "r²SCAN+U", "program": "dft", "energy_above_hull_meV_per_atom": 44, "magnetic_order": "antiferromagnetic", "kind_of_order_is_decided_in_this_method": false}, "notes_on_the_results": {"notes": ["Because of the f moments of Np, none of the figures below is given as a value.", "They are fitted to E = −Σ J e·e over pairs of unit vectors, so a positive J favours parallel spins. There are 7 couplings, out to 8.0 Å, which take in those of longer bonds. Of the couplings, 4 are too small to tell from none, and taken as none. The fit misses the energies by 0.02 meV per spin, where those energies span 26 meV per spin. The spins are Mn 5.0 and Np 4.0 μB, by the orders' net moments. Spin–orbit coupling is left out, and the functional describes the f moments of Np badly, so what follows may be far from the truth. One of the orders lies 21 meV per spin below the calculated order.", "The chief couplings in meV, each with the first atom's number of such neighbours and how their spins lie: Mn–Np −7.30 (3 at 4.02 Å, opposed), +5.48 (3 at 8.05 Å, opposed); Mn–Mn −5.82 (6 at 6.97 Å, parallel).", "All of one atom's couplings add up to: Mn −29.4, Np +5.47 meV. In such a sum each counts as positive where it favours this order. In the model, parallel spins lie 5.5 meV per spin above this order, with the structure held.", "Cooled in UppASD, the model ends in a spiral or canted state, 21 meV per spin below this order. In that state the Mn–Mn pairs at 6.97 Å that are parallel in this order have a mean cosine of −0.33, and the Mn–Np pairs at 8.05 Å that are opposed in this order have a mean cosine of +1.00.", "In a classical Monte Carlo (UppASD) the cooled state orders at 47 K, against 117 K in mean field. That state isn't the collinear order that was calculated. In one direction its order has next to no stiffness, since its layers or chains are hardly coupled or since couplings cancel, and a lone layer or chain of such spins never quite orders. So the Monte Carlo's figure is only an estimate: the temperature at which the order spreads across the finite sample that was simulated, or across one of its layers. Whether and where the real crystal orders would depend on its anisotropy and on quantum fluctuations, which are left out. The Curie–Weiss temperature is −103 K for these classical spins.", "With the same couplings, quantum spins that all had one S would have mean-field and Curie–Weiss temperatures (S + 1)/S times as large as these classical ones. But the model's moments differ in size, and if the real spins do too, no such factor holds.", "The remaining notes are on the crystal's structure and ground state.", "The magnetic order is undecided, since the lowest states are too close to rank with confidence."]}, "run_times": {"this_property": ["r²SCAN+U single point, 5 runs (18 atoms, 32 k-points, spin-polarised): 83 s to 2.1 min each on 4 vCPUs (Intel Xeon), summing to 8.8 min.", "r²SCAN+U single point, 7 runs (36 atoms, 8 k-points, spin-polarised): 78 s to 12 min each on 16 vCPUs (Intel Xeon), summing to 41 min.", "UppASD, classical Heisenberg Monte Carlo temperature scan with the model's ground state (4 spins and 18 couplings per cell, supercells of some thousands of spins): 1.9 min on 16 vCPUs (AMD EPYC).", "Together these used 12 vCPU-hours."]}}